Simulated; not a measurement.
{"formula": "SrMn4P2", "space_group": "Cmmm", "property": "orbital make-up of the electronic states", "method": {"name": "r²SCAN, with Löwdin's projections of the states", "program": "our DFT code", "known_error": "In our tests on 61 crystals, our DFT code and VASP agreed within 0.05 eV on a centre and 1 point on a share nine times in ten, but another choice of orbitals often changes a share by 10 to 60% of itself, and typically moves a centre by 0.1 eV, or by 0.3 for an early metal's d and 0.7 for a metal's p."}, "notes": ["Our DFT code projects the states on free atoms' orbitals, made orthogonal by Löwdin's method, and our own script averages over energy, so counts and shares are approximate.", "A shell's centre is the mean energy of the middle 80% of its filled states, over all its element's atoms, and its marks are the means around their 10% and 90% points. Its count includes its share of the bonds, so a formally empty shell has one too.", "Energies are from the Fermi level, and states are counted down to −12 eV, or −17 for P 3p. A shell may have gaps between its marks, so its centre is a mean and needn't be a level. Weight in a distant band can pull a mark far out, and the centre too.", "Densities of states are of both spins, and are converged to about 5%, except beside narrow peaks and in dips. Those at the Fermi level are averaged over about 0.1 eV, so beside a steep edge they take in its tail.", "The rest of the states lies in shells that aren't named, such as most elements' outer s, or in no orbital, as between the atoms. Most metals' empty p shells aren't projected on, so their neighbours' counts and shares take in part of that weight.", "The empty d shell of Sr is projected on for the shares, and not for the counts.", "The d shell of Sr is wide enough to take in part of the neighbours' states, so its weight at the Fermi level can be too high.", "The remaining notes are on the crystal's structure and ground state.", "r²SCAN can give a metal moments that are too large, or that the real one lacks, and can choose the wrong order.", "r²SCAN's large moments on Mn made several metals' volumes over 5% too large in our tests."], "values": {"filled_shells": {"Mn 3d": {"electrons_per_atom": 5.7, "centre_eV": -3.03, "lower_mark_eV": -4.7, "upper_mark_eV": -1.0}, "P 3p": {"electrons_per_atom": 4.3, "centre_eV": -3.59, "lower_mark_eV": -5.5, "upper_mark_eV": -1.3}}, "states_at_the_fermi_level_per_eV_per_atom": 0.38, "mean_states_per_eV_per_atom_in_ranges_from_the_fermi_level": {"−1.5 to 0 eV": 0.52, "−0.3 to 0 eV": 0.43, "0 to 0.3 eV": 0.36, "0 to 1.5 eV": 0.77}, "shares_at_the_fermi_level_percent": {"Mn 3d": 75, "P 3p": 8, "Sr 4d": 4, "the rest": 13}, "states_at_the_fermi_level_per_eV_per_atom_of_its_element": {"Sr 4d": 0.11, "Mn 3d": 0.5, "P 3p": 0.11}}, "structure": {"cell": {"a": 3.774, "b": 16.41, "c": 3.907}, "sites": [["Sr", "2a", 0, 0, 0], ["Mn", "4i", 0, 0.308, 0], ["Mn", "4j", 0, 0.1954, 0.5], ["P", "4j", 0, 0.3933, 0.5]], "relaxed_in": "r²SCAN", "starting_structure": "a calculated one from the Alexandria database"}, "ground_state": {"method": "r²SCAN", "program": "our DFT code", "energy_above_hull_meV_per_atom": 95, "magnetic_order": "antiferromagnetic"}, "notes_on_the_results": {"notes": ["Within 1.5 eV of the Fermi level the density of states, per eV and atom and averaged over about 0.1 eV, is highest (1.23) at +0.70 eV. Within 1.5 eV of the Fermi level it is lowest (0.35) at +0.15 eV."]}, "run_times": {"this_property": ["Our DFT code, r²SCAN single point with density of states, 2 runs (14 atoms, 270 k-points, 1,156-point k-mesh for the density of states, spin-polarised): 38 to 55 s each on 16 vCPUs (AMD EPYC).", "Of these, the runs added for the analysis of the shells (methods run: r²SCAN) used 15 vCPU-minutes.", "Of these, the runs added for the analysis of the Fermi level (methods run: r²SCAN) used 10 vCPU-minutes.", "A calculation may also rest on runs that weren't added for it."]}}